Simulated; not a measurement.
{"formula": "Mg3Ag5In", "space_group": "P6_3/mcm", "property": "orbital make-up of the electronic states", "method": {"name": "r²SCAN, with Löwdin's projections of the states", "program": "our DFT code", "known_error": "In our tests on 61 crystals, our DFT code and VASP agreed within 0.05 eV on a centre and 1 point on a share nine times in ten, but another choice of orbitals often changes a share by 10 to 60% of itself, and typically moves a centre by 0.1 eV, or by 0.3 for an early metal's d and 0.7 for a metal's p."}, "notes": ["Our DFT code projects the states on free atoms' orbitals, made orthogonal by Löwdin's method, and our own script averages over energy, so counts and shares are approximate.", "A shell's centre is the mean energy of the middle 80% of its filled states, over all its element's atoms, and its marks are the means around their 10% and 90% points. Its count includes its share of the bonds, so a formally empty shell has one too.", "Energies are from the Fermi level, and states are counted down to −12 eV, or −17 for In 5s and In 5p. A shell may have gaps between its marks, so its centre is a mean and needn't be a level. Weight in a distant band can pull a mark far out, and the centre too.", "Densities of states are of both spins, and are converged to about 5%, except beside narrow peaks and in dips. Those at the Fermi level are averaged over about 0.1 eV, so beside a steep edge they take in its tail.", "These states are calculated without spin–orbit coupling, which would split In 5p."], "caution": "Some of these results are doubtful; see the notes after them.", "structure": {"cell": {"a": 8.142, "c": 5.756}, "sites": [["Mg", "6g", 0.357, 0, 0.25], ["Ag", "4d", "1/3", "2/3", 0], ["Ag", "6g", 0.682, 0, 0.25], ["In", "2b", 0, 0, 0]], "relaxed_in": "r²SCAN", "starting_structure": "a calculated one from the Alexandria database"}, "values": {"filled_shells": {"Ag 4d": {"electrons_per_atom": 9.9, "centre_eV": -5.25, "lower_mark_eV": -6.1, "upper_mark_eV": -4.2}, "In 5s": {"electrons_per_atom": 1.3, "centre_eV": -6.13, "lower_mark_eV": -9.1, "upper_mark_eV": -1.4}, "In 5p": {"electrons_per_atom": 3.1, "centre_eV": -3.39, "lower_mark_eV": -7.1, "upper_mark_eV": -0.6}}, "states_at_the_fermi_level_per_eV_per_atom": 0.24, "mean_states_per_eV_per_atom_in_ranges_from_the_fermi_level": {"−1.5 to 0 eV": 0.29, "−0.3 to 0 eV": 0.26, "0 to 0.3 eV": 0.2, "0 to 1.5 eV": 0.23}, "shares_at_the_fermi_level_percent": {"In 5p": 20, "Ag 4d": 6, "In 5s": 4, "the rest": 70}, "states_at_the_fermi_level_per_eV_per_atom_of_its_element": {"Ag 4d": 0.026, "In 5s": 0.087, "In 5p": 0.43}}, "ground_state": {"method": "r²SCAN", "program": "our DFT code", "energy_above_hull_meV_per_atom": 48, "magnetic_order": "none"}, "notes_on_the_results": {"notes": ["Within 1.5 eV of the Fermi level the density of states, per eV and atom and averaged over about 0.1 eV, is highest (0.32) at −1.20 eV. Within 1.5 eV of the Fermi level it is lowest (0.16) at +0.55 eV.", "The rest of the states lies in shells that aren't named, such as most elements' outer s, or in no orbital, as between the atoms. At the Fermi level it is so large that the named shells are a poor description. Most metals' empty p shells aren't projected on, so their neighbours' counts and shares take in part of that weight."]}, "run_times": {"this_property": ["Our DFT code, r²SCAN single point with density of states (18 atoms, 150 k-points, 1,200-point k-mesh for the density of states): 53 s on 16 vCPUs (Intel Xeon)."]}}